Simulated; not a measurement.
{"material": "Ir₂Si on AlGaN₂(10-10)", "family": "contacts to nitride semiconductors", "design": {"semiconductor": "AlGaN2", "face": "(10-10)", "contact": "Ir2Si"}, "name": "Ir₂Si on AlGaN₂(10-10)", "semiconductor": "AlGaN2", "semiconductor_face": "(10-10)", "contact": "Ir2Si", "contact_structure": "Co₂Si type", "contact_space_group": "Pnma", "spin": "none, so any magnetic order is left out", "terminating_element": null, "segregated_element": null, "method": "Periodic cells of alternating semiconductor and contact, each with two interfaces and its own orientation of the contact, which takes the strain. The learned potential PET-MAD chose each cell's endings and arrangement. Our DFT code then relaxed all but the semiconductor's middle in r²SCAN (PAW, 480 eV). A barrier joins r²SCAN's Fermi level to the bulk's HSE06 band edges through the electrostatic potential in that middle, with spin–orbit coupling in the valence edge. It is the named face's, and the interface energy is the mean of that face's and the opposite one's. The interface energy is against the bulk semiconductor and the strained contact, whose strain energy is the learned potential's, at the chemical potentials given, which are in the middle of any range that is left free, and against the pure element for any added atoms. That with no reservoir has each cell at the potentials that favour it least, of those that the two crystals allow with the difference between the two mixed elements held as given. A relaxation has settled once its forces are under 0.12 eV/Å and the next step promises under 0.03 eV, or once they are under 0.35 eV/Å and two steps have gained under 0.03 eV.", "check_against_measurements": {"summary": "This method failed its comparison with measurements on such contacts. Against published electron barriers of 13 contacts on GaN and AlN, it was 1.16 eV off (root mean square), though studies of n-type and p-type layers differ by more than that among themselves. Within one study, the difference between two contacts was 1.00 eV off, which is worse than the 0.42 eV of predicting none. AlGaN₂, BN, most compounds and interface energies are unchecked. That comparison came before the search was made to favour stoichiometric faces, and a rerun of most of its cases was still worse than predicting none. The calculated gaps of GaN and AlN are 3.15 and 5.61 eV, against a measured 3.43 (Liu et al., MRS Proceedings) and 6.02 (Physical Review B 82, 075208, 2010). So these values are this method's, and aren't known to be a real contact's.", "properties": {}}, "notes": ["with one cell, the barrier is that of the arrangement found, and another search could give a different one", "this face is nonpolar, but the ordered crystal's two sides differ, so the barrier is one side's, and is rough, as the potential's slope in the semiconductor's middle is followed in a straight line to the face", "every interface is clean and at 0 K; the search lets the outer 3 to 4 Å of each crystal mix, which for a reactive metal can take up most or all of the contact, as that may be only 11 Å thick", "the search is short and can miss the lowest arrangement, and the barriers have no image lowering or band bending", "the k-mesh is shifted to leave out the zone's centre, so states at a band's very edge aren't sampled; a negative barrier means that the Fermi level lies in the band, and its size is rough", "VASP supplied the band edges' small steps from the k-mesh to the true extrema, and the spin–orbit shift", "the two mixed elements' chemical potentials differ as the energies of formation of AlN and GaN do, or as nearly as the contact allows", "in choosing the cells, any more or less N than a stoichiometric face has was priced at whichever end of the semiconductor's range of chemical potentials favours it least", "AlGaN₂ is an ordered crystal, which stands for the alloy with equal parts"], "electron_barrier_eV": 2.15, "hole_barrier_eV": 2.03, "hse06_band_gap_eV": 4.18, "interface_energy_J_per_m2": 1.4, "interface_energy_with_no_reservoir_J_per_m2": 1.86, "values_are": "means over the cells", "cells_without_a_result": 0, "barrier_standard_error_eV": 0.27, "barrier_standard_error_is": "from the 0.27 eV by which such a contact's cells usually scatter", "chemical_potentials_against_the_elements_eV": {"Al": -2.6, "Ga": -0.65, "N": -0.65, "Ir": -0.37, "Si": -0.74}, "cells": [{"contact_face": "(001)", "contact_strains_percent": [5.3, -3.5], "area_angstrom2": 64.1, "formula": "Al36Ga40Ir42N76Si26", "electron_barrier_eV": 2.15, "hole_barrier_eV": 2.03, "interface_energy_J_per_m2": 1.4, "rough_electron_barrier_at_the_opposite_face_eV": 0.85, "k_mesh": [6, 2, 1], "largest_force_eV_per_angstrom": 0.09, "relaxation_settled": true, "thickest_mixed_layer_angstrom": 1.5, "contact_atoms": 68, "contact_atoms_over_3.6_angstrom_from_the_semiconductors": 42, "structure_from_the_learned_potential": {"lattice_angstrom": [[0.0, 5.098, 0.0], [-12.582, 0.0, 0.0], [-0.611, 2.28, 41.182]], "species": ["Ir", "Ir", "Ir", "Ir", "Si", "Ir", "Si", "Ir", "Si", "Ir", "Ir", "Ir", "Ir", "Ir", "Si", "Ir", "Ga", "Si", "Si", "Si", "Ga", "N", "Ga", "N", "Ga", "Si", "N", "N", "N", "N", "Al", "N", "Al", "Al", "N", "Al", "N", "Ga", "Ga", "N", "N", "Ga", "Ga", "N", "N", "Al", "N", "Al", "Al", "N", "N", "Al", "N", "N", "N", "N", "Ga", "Ga", "Ga", "Ga", "Al", "N", "Al", "N", "Al", "N", "Al", "N", "Ga", "N", "Ga", "N", "Ga", "N", "Ga", "N", "Al", "N", "Al", "N", "Al", "N", "Al", "N", "Ga", "N", "Ga", "N", "Ga", "N", "Ga", "N", "Al", "N", "Al", "N", "Al", "N", "Al", "N", "Ga", "N", "Ga", "N", "Ga", "N", "Ga", "N", "Al", "N", "Al", "N", "Al", "N", "Al", "N", "Ga", "N", "Ga", "N", "Ga", "N", "Ga", "N", "Al", "N", "Al", "N", "Al", "N", "Al", "N", "Ga", "N", "Ga", "N", "Ga", "N", "Ga", "N", "Al", "N", "Al", "Al", "N", "N", "Al", "N", "N", "N", "Ga", "Ga", "Ga", "Ga", "N", "N", "Al", "Al", "N", "N", "N", "N", "Al", "Al", "N", "N", "Ga", "N", "Ga", "Ga", "Ga", "N", "Si", "Si", "Si", "Ir", "Ir", "Ir", "Ir", "Ir", "Ir", "Si", "Si", "Si", "Ir", "Ir", "Ir", "Ir", "Ir", "Ir", "Si", "Si", "Si", "Ir", "Ir", "Ir", "Ir", "Ir", "Ir", "Si", "Si", "Si", "Ir", "Ir", "Ir", "Ir", "Ir", "Ir", "Si", "Si", "Si", "Ir", "Ir", "Ir", "Ir", "Ir", "Ir", "Si", "Si", "Si"], "cartesian_positions_angstrom": [[-3.038, 3.948, -18.071], [-7.064, 3.827, -17.84], [-11.778, 3.868, -17.891], [-2.683, 1.445, -17.392], [-9.488, 1.997, -16.593], [-9.449, 4.347, -16.81], [-0.664, 2.38, -16.667], [-4.941, 0.297, -16.698], [-5.637, 2.538, -16.55], [-7.492, 0.842, -16.161], [-11.464, 0.824, -16.139], [-1.224, 4.654, -16.062], [-3.647, 3.177, -15.448], [-11.41, 3.377, -15.162], [-3.158, 0.689, -15.089], [-7.672, 3.29, -14.92], [-5.553, 4.518, -14.474], [-8.043, 0.312, -14.033], [-11.064, 0.267, -13.978], [-1.248, 4.814, -13.783], [-9.609, 2.786, -13.376], [-2.721, 0.623, -13.22], [-2.83, 2.684, -13.212], [-9.544, 0.672, -13.117], [-0.03, 2.643, -13.118], [-6.578, 2.462, -13.111], [-6.523, 0.716, -13.034], [-12.488, 0.61, -12.952], [-6.316, 3.156, -11.529], [-9.465, 3.232, -11.44], [-3.1, 5.104, -11.4], [-3.137, 3.208, -11.381], [-6.319, 5.076, -11.317], [-9.461, 5.112, -11.289], [-12.547, 3.21, -11.258], [-12.549, 5.09, -11.166], [-4.714, 0.551, -10.529], [-4.7, 2.513, -10.507], [-7.929, 2.527, -10.466], [-7.874, 0.563, -10.432], [-1.585, 0.581, -10.415], [-10.979, 2.545, -10.401], [-1.568, 2.543, -10.404], [-10.974, 0.592, -10.364], [-4.735, 3.196, -8.707], [-4.712, 5.092, -8.649], [-7.863, 3.202, -8.675], [-7.866, 5.096, -8.597], [-1.585, 5.102, -8.586], [-1.582, 3.212, -8.613], [-10.991, 3.213, -8.603], [-10.994, 5.101, -8.553], [-6.28, 0.572, -7.744], [-3.167, 0.58, -7.728], [-0.005, 0.583, -7.707], [-9.417, 0.583, -7.694], [-6.288, 2.536, -7.737], [-3.163, 2.544, -7.722], [-12.581, 2.547, -7.701], [-9.425, 2.542, -7.696], [-6.287, 0.008, -5.898], [-6.291, 3.208, -5.933], [-3.15, 0.009, -5.892], [-3.153, 3.212, -5.92], [-12.583, 0.008, -5.882], [-12.582, 3.215, -5.902], [-9.432, 0.008, -5.875], [-9.431, 3.215, -5.904], [-7.864, 2.55, -4.994], [-7.864, 0.584, -4.994], [-4.718, 2.55, -4.994], [-4.718, 0.584, -4.994], [-1.573, 2.55, -4.994], [-1.573, 0.584, -4.994], [-11.009, 2.55, -4.994], [-11.009, 0.584, -4.994], [-4.718, 0.012, -3.178], [-4.718, 3.217, -3.178], [-1.573, 0.012, -3.178], [-1.573, 3.217, -3.178], [-11.009, 0.012, -3.178], [-11.009, 3.217, -3.178], [-7.864, 0.012, -3.178], [-7.864, 3.217, -3.178], [-6.291, 2.55, -2.27], [-6.291, 0.584, -2.27], [-3.145, 2.55, -2.27], [-3.145, 0.584, -2.27], [-12.582, 2.55, -2.27], [-12.582, 0.584, -2.27], [-9.436, 2.55, -2.27], [-9.436, 0.584, -2.27], [-3.145, 0.012, -0.454], [-3.145, 3.217, -0.454], [-12.582, 0.012, -0.454], [-12.582, 3.217, -0.454], [-9.436, 0.012, -0.454], [-9.436, 3.217, -0.454], [-6.291, 0.012, -0.454], [-6.291, 3.217, -0.454], [-4.718, 2.55, 0.454], [-4.718, 0.584, 0.454], [-1.573, 2.55, 0.454], [-1.573, 0.584, 0.454], [-11.009, 2.55, 0.454], [-11.009, 0.584, 0.454], [-7.864, 2.55, 0.454], [-7.864, 0.584, 0.454], [-1.573, 0.012, 2.27], [-1.573, 3.217, 2.27], [-11.009, 0.012, 2.27], [-11.009, 3.217, 2.27], [-7.864, 0.012, 2.27], [-7.864, 3.217, 2.27], [-4.718, 0.012, 2.27], [-4.718, 3.217, 2.27], [-3.145, 2.55, 3.178], [-3.145, 0.584, 3.178], [-12.582, 2.55, 3.178], [-12.582, 0.584, 3.178], [-9.436, 2.55, 3.178], [-9.436, 0.584, 3.178], [-6.291, 2.55, 3.178], [-6.291, 0.584, 3.178], [-12.582, 0.012, 4.994], [-12.582, 3.217, 4.994], [-9.436, 0.012, 4.994], [-9.436, 3.217, 4.994], [-6.291, 0.012, 4.994], [-6.291, 3.217, 4.994], [-3.145, 0.012, 4.994], [-3.145, 3.217, 4.994], [-1.572, 2.548, 5.87], [-1.573, 0.592, 5.875], [-11.004, 2.552, 5.895], [-11.002, 0.588, 5.905], [-7.864, 2.557, 5.918], [-7.864, 0.585, 5.937], [-4.722, 2.552, 5.895], [-4.726, 0.588, 5.905], [-1.571, 5.113, 7.668], [-1.572, 3.226, 7.671], [-4.735, 5.11, 7.714], [-10.99, 5.11, 7.714], [-10.992, 3.217, 7.718], [-4.734, 3.216, 7.719], [-7.864, 5.11, 7.765], [-7.865, 3.211, 7.761], [-12.578, 0.598, 8.565], [-3.147, 0.598, 8.563], [-0.009, 2.553, 8.568], [-3.133, 2.552, 8.568], [-6.283, 2.549, 8.656], [-9.445, 2.55, 8.66], [-6.288, 0.58, 8.704], [-9.441, 0.58, 8.707], [-0.036, 5.123, 10.353], [-3.103, 5.122, 10.35], [-0.029, 3.251, 10.361], [-3.109, 3.249, 10.361], [-6.263, 3.203, 10.493], [-9.468, 3.203, 10.498], [-6.255, 5.094, 10.527], [-9.472, 5.095, 10.531], [-1.57, 0.669, 11.172], [-4.626, 0.613, 11.353], [-1.568, 2.596, 11.339], [-11.101, 0.616, 11.364], [-4.641, 2.63, 11.38], [-11.089, 2.632, 11.393], [-7.863, 2.593, 11.433], [-7.864, 0.554, 11.458], [-4.01, 0.284, 13.028], [-11.718, 0.283, 13.039], [-7.865, 0.167, 13.236], [-1.58, 0.82, 13.344], [-12.1, 3.057, 13.596], [-3.651, 3.045, 13.586], [-7.857, 2.936, 13.803], [-5.758, 4.68, 14.526], [-9.976, 4.656, 14.539], [-10.008, 2.161, 14.671], [-5.71, 2.148, 14.637], [-1.579, 2.661, 14.854], [-12.105, 1.131, 15.492], [-3.589, 1.12, 15.486], [-7.891, 1.038, 15.642], [-12.118, 3.712, 16.271], [-3.576, 3.704, 16.245], [-7.862, 3.618, 16.385], [-9.962, 4.746, 17.038], [-1.563, 4.778, 16.972], [-5.763, 4.721, 17.013], [-9.995, 2.024, 17.217], [-1.556, 2.017, 17.199], [-5.735, 1.983, 17.154], [-12.031, 0.441, 18.391], [-3.674, 0.427, 18.358], [-7.885, 0.4, 18.423], [-12.057, 2.822, 18.566], [-3.656, 2.8, 18.486], [-7.893, 2.763, 18.632], [-9.979, 3.908, 19.367], [-1.564, 3.892, 19.28], [-5.768, 3.829, 19.281], [-9.941, 1.365, 20.049], [-1.527, 1.364, 19.988], [-5.812, 1.271, 20.024], [-12.031, 0.285, 20.923], [-3.703, 0.224, 20.826], [-7.861, 0.248, 20.998], [-12.04, 2.947, 21.056], [-3.694, 2.911, 20.928], [-7.875, 2.946, 21.1], [-9.974, 4.723, 22.224], [-1.635, 4.609, 21.942], [-5.68, 4.484, 22.187], [-9.98, 2.377, 22.234], [-1.615, 2.254, 22.306], [-5.787, 2.08, 22.197]]}, "structure_relaxed_in_r2scan": {"lattice_angstrom": [[0.0, 5.098, 0.0], [-12.582, 0.0, 0.0], [-0.655, 2.242, 41.262]], "species": ["Ir", "Ir", "Ir", "Ir", "Si", "Ir", "Si", "Ir", "Si", "Ir", "Ir", "Ir", "Ir", "Ir", "Si", "Ir", "Ga", "Si", "Si", "Si", "Ga", "N", "Ga", "N", "Ga", "Si", "N", "N", "N", "N", "Al", "N", "Al", "Al", "N", "Al", "N", "Ga", "Ga", "N", "N", "Ga", "Ga", "N", "N", "Al", "N", "Al", "Al", "N", "N", "Al", "N", "N", "N", "N", "Ga", "Ga", "Ga", "Ga", "Al", "N", "Al", "N", "Al", "N", "Al", "N", "Ga", "N", "Ga", "N", "Ga", "N", "Ga", "N", "Al", "N", "Al", "N", "Al", "N", "Al", "N", "Ga", "N", "Ga", "N", "Ga", "N", "Ga", "N", "Al", "N", "Al", "N", "Al", "N", "Al", "N", "Ga", "N", "Ga", "N", "Ga", "N", "Ga", "N", "Al", "N", "Al", "N", "Al", "N", "Al", "N", "Ga", "N", "Ga", "N", "Ga", "N", "Ga", "N", "Al", "N", "Al", "N", "Al", "N", "Al", "N", "Ga", "N", "Ga", "N", "Ga", "N", "Ga", "N", "Al", "N", "Al", "Al", "N", "N", "Al", "N", "N", "N", "Ga", "Ga", "Ga", "Ga", "N", "N", "Al", "Al", "N", "N", "N", "N", "Al", "Al", "N", "N", "Ga", "N", "Ga", "Ga", "Ga", "N", "Si", "Si", "Si", "Ir", "Ir", "Ir", "Ir", "Ir", "Ir", "Si", "Si", "Si", "Ir", "Ir", "Ir", "Ir", "Ir", "Ir", "Si", "Si", "Si", "Ir", "Ir", "Ir", "Ir", "Ir", "Ir", "Si", "Si", "Si", "Ir", "Ir", "Ir", "Ir", "Ir", "Ir", "Si", "Si", "Si", "Ir", "Ir", "Ir", "Ir", "Ir", "Ir", "Si", "Si", "Si"], "cartesian_positions_angstrom": [[-2.984, 3.879, -18.178], [-6.97, 3.915, -17.901], [-11.762, 3.862, -17.934], [-2.554, 1.318, -17.55], [-9.444, 2.103, -16.565], [-9.396, 4.436, -16.965], [-0.566, 2.322, -16.76], [-4.891, 0.324, -16.622], [-5.698, 2.487, -16.674], [-7.495, 0.86, -16.165], [-11.403, 0.814, -16.166], [-1.146, 4.576, -16.086], [-3.468, 2.895, -15.639], [-11.312, 3.368, -15.109], [-3.064, 0.552, -15.141], [-7.694, 3.346, -14.907], [-5.332, 4.092, -14.57], [-7.944, 0.387, -14.003], [-11.005, 0.298, -14.003], [-1.166, 4.763, -13.823], [-9.572, 2.8, -13.362], [-2.685, 0.532, -13.268], [-2.811, 2.631, -13.3], [-9.513, 0.71, -13.109], [-0.007, 2.629, -13.141], [-6.572, 2.571, -13.075], [-6.613, 0.864, -12.93], [-12.457, 0.609, -12.974], [-6.351, 3.229, -11.444], [-9.464, 3.26, -11.406], [-3.109, 5.087, -11.442], [-3.146, 3.185, -11.438], [-6.341, 5.14, -11.307], [-9.452, 5.142, -11.298], [-12.556, 3.214, -11.262], [-12.545, 5.096, -11.189], [-4.703, 0.573, -10.521], [-4.716, 2.539, -10.534], [-7.932, 2.558, -10.448], [-7.895, 0.601, -10.375], [-1.593, 0.576, -10.429], [-10.982, 2.564, -10.411], [-1.583, 2.54, -10.443], [-10.983, 0.608, -10.358], [-4.73, 3.204, -8.706], [-4.713, 5.104, -8.665], [-7.872, 3.218, -8.638], [-7.876, 5.112, -8.584], [-1.591, 5.102, -8.612], [-1.589, 3.208, -8.63], [-10.998, 3.22, -8.593], [-10.998, 5.111, -8.564], [-6.276, 0.583, -7.733], [-3.166, 0.583, -7.727], [-0.014, 0.584, -7.71], [-9.431, 0.592, -7.676], [-6.288, 2.547, -7.742], [-3.166, 2.547, -7.735], [-12.59, 2.549, -7.716], [-9.432, 2.549, -7.693], [-6.286, 0.01, -5.903], [-6.289, 3.21, -5.926], [-3.15, 0.01, -5.901], [-3.152, 3.21, -5.921], [-12.585, 0.009, -5.891], [-12.584, 3.212, -5.905], [-9.435, 0.008, -5.874], [-9.433, 3.216, -5.892], [-7.864, 2.55, -4.994], [-7.864, 0.584, -4.994], [-4.718, 2.55, -4.994], [-4.718, 0.584, -4.994], [-1.573, 2.55, -4.994], [-1.573, 0.584, -4.994], [-11.009, 2.55, -4.994], [-11.009, 0.584, -4.994], [-4.718, 0.012, -3.178], [-4.718, 3.217, -3.178], [-1.573, 0.012, -3.178], [-1.573, 3.217, -3.178], [-11.009, 0.012, -3.178], [-11.009, 3.217, -3.178], [-7.864, 0.012, -3.178], [-7.864, 3.217, -3.178], [-6.291, 2.55, -2.27], [-6.291, 0.584, -2.27], [-3.145, 2.55, -2.27], [-3.145, 0.584, -2.27], [-12.582, 2.55, -2.27], [-12.582, 0.584, -2.27], [-9.436, 2.55, -2.27], [-9.436, 0.584, -2.27], [-3.145, 0.012, -0.454], [-3.145, 3.217, -0.454], [-12.582, 0.012, -0.454], [-12.582, 3.217, -0.454], [-9.436, 0.012, -0.454], [-9.436, 3.217, -0.454], [-6.291, 0.012, -0.454], [-6.291, 3.217, -0.454], [-4.718, 2.55, 0.454], [-4.718, 0.584, 0.454], [-1.573, 2.55, 0.454], [-1.573, 0.584, 0.454], [-11.009, 2.55, 0.454], [-11.009, 0.584, 0.454], [-7.864, 2.55, 0.454], [-7.864, 0.584, 0.454], [-1.573, 0.012, 2.27], [-1.573, 3.217, 2.27], [-11.009, 0.012, 2.27], [-11.009, 3.217, 2.27], [-7.864, 0.012, 2.27], [-7.864, 3.217, 2.27], [-4.718, 0.012, 2.27], [-4.718, 3.217, 2.27], [-3.145, 2.55, 3.178], [-3.145, 0.584, 3.178], [-12.582, 2.55, 3.178], [-12.582, 0.584, 3.178], [-9.436, 2.55, 3.178], [-9.436, 0.584, 3.178], [-6.291, 2.55, 3.178], [-6.291, 0.584, 3.178], [-12.582, 0.012, 4.994], [-12.582, 3.217, 4.994], [-9.436, 0.012, 4.994], [-9.436, 3.217, 4.994], [-6.291, 0.012, 4.994], [-6.291, 3.217, 4.994], [-3.145, 0.012, 4.994], [-3.145, 3.217, 4.994], [-1.572, 2.548, 5.877], [-1.572, 0.595, 5.865], [-11.005, 2.552, 5.905], [-11.0, 0.59, 5.895], [-7.864, 2.556, 5.932], [-7.864, 0.585, 5.932], [-4.723, 2.552, 5.902], [-4.727, 0.59, 5.894], [-1.572, 5.117, 7.669], [-1.572, 3.23, 7.662], [-4.74, 5.114, 7.713], [-10.989, 5.114, 7.716], [-10.991, 3.221, 7.712], [-4.739, 3.221, 7.709], [-7.865, 5.113, 7.773], [-7.866, 3.212, 7.763], [-12.576, 0.609, 8.548], [-3.151, 0.609, 8.542], [-0.012, 2.562, 8.58], [-3.135, 2.562, 8.571], [-6.28, 2.556, 8.675], [-9.451, 2.557, 8.68], [-6.287, 0.588, 8.697], [-9.443, 0.587, 8.7], [-0.034, 5.136, 10.346], [-3.112, 5.136, 10.339], [-0.034, 3.266, 10.355], [-3.116, 3.267, 10.342], [-6.257, 3.216, 10.499], [-9.478, 3.215, 10.505], [-6.256, 5.104, 10.534], [-9.476, 5.104, 10.538], [-1.574, 0.702, 11.116], [-4.625, 0.627, 11.347], [-1.58, 2.62, 11.359], [-11.103, 0.626, 11.36], [-4.627, 2.637, 11.395], [-11.107, 2.638, 11.413], [-7.865, 2.6, 11.438], [-7.866, 0.566, 11.447], [-4.032, 0.282, 13.025], [-11.694, 0.278, 13.038], [-7.865, 0.175, 13.233], [-1.574, 0.742, 13.28], [-12.128, 3.067, 13.62], [-3.596, 3.07, 13.589], [-7.867, 2.914, 13.796], [-5.78, 4.64, 14.488], [-9.954, 4.633, 14.523], [-10.009, 2.152, 14.693], [-5.723, 2.15, 14.647], [-1.577, 2.509, 14.849], [-12.098, 1.086, 15.473], [-3.643, 1.103, 15.447], [-7.87, 1.047, 15.619], [-12.073, 3.675, 16.301], [-3.59, 3.693, 16.258], [-7.872, 3.63, 16.404], [-9.963, 4.744, 17.029], [-1.549, 4.749, 16.982], [-5.745, 4.74, 16.981], [-9.976, 1.994, 17.232], [-1.547, 1.977, 17.175], [-5.749, 1.987, 17.166], [-12.044, 0.405, 18.432], [-3.66, 0.42, 18.372], [-7.863, 0.412, 18.452], [-12.046, 2.776, 18.586], [-3.663, 2.771, 18.475], [-7.88, 2.757, 18.644], [-9.964, 3.897, 19.374], [-1.578, 3.867, 19.265], [-5.756, 3.833, 19.278], [-9.926, 1.342, 20.052], [-1.51, 1.354, 19.992], [-5.826, 1.282, 20.056], [-12.02, 0.261, 20.944], [-3.715, 0.18, 20.792], [-7.849, 0.241, 21.02], [-12.029, 2.927, 21.066], [-3.681, 2.883, 20.929], [-7.863, 2.96, 21.095], [-9.968, 4.77, 22.288], [-1.617, 4.579, 21.912], [-5.687, 4.46, 22.165], [-9.955, 2.427, 22.181], [-1.596, 2.209, 22.292], [-5.71, 2.081, 22.262]]}}], "notes_on_the_results": {"notes": ["the search could add or remove atoms at the chemical potentials given, as if from a reservoir, and the interface energy includes what that gained; had the two crystals been their only source, with pure elements left over or the alloy's proportions shifted, the same cells would give 1.86 J/m², or less if those elements reacted in turn"]}, "run_times": ["structure search with the learned potential PET-MAD (220 atoms): 1,183 s on 16 vCPUs (AMD EPYC).", "r²SCAN relaxation in our DFT code (220 atoms): 949 s on 16 vCPUs (Intel Xeon).", "r²SCAN single point in our DFT code (220 atoms): 2,760 s on 16 vCPUs (Intel Xeon)."]}